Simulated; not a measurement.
{"formula": "Rb3CaCd2F9", "space_group": "P-3m1", "property": "effective masses", "method": {"name": "r²SCAN without spin–orbit coupling or phonons, as the bare bands' conductivity masses, averaged over each edge's carriers at 300 K", "program": "The DFT code and BoltzTraP2 26.3.1", "known_error": "In our tests against HSE06 with spin–orbit coupling, r²SCAN's mean masses were 8% off for the electrons of 12 semiconductors and 13% off for the holes of nine, which were mostly too light."}, "notes": ["A carrier's mass is the harmonic mean over directions.", "The distance to the next band is the least at one k-point, among the states within 0.1 eV of the edge.", "The remaining notes are on the crystal's structure and ground state.", "The gap of a halide in r²SCAN is typically 25 to 35% too narrow, by our tests."], "structure": {"cell": {"a": 6.258, "c": 7.669}, "sites": [["Rb", "1a", 0, 0, 0], ["Rb", "2d", "1/3", "2/3", 0.3276], ["Ca", "1b", 0, 0, 0.5], ["Cd", "2d", "1/3", "2/3", 0.8326], ["F", "3e", 0.5, 0, 0], ["F", "6i", 0.1666, 0.8334, 0.6676]], "relaxed_in": "r²SCAN", "starting_structure": "a calculated one from the Alexandria database"}, "values": {"electron_mass_mₑ": 0.54, "electron_masses_by_direction_mₑ": {"in the ab plane": 0.51, "along c": 0.59}, "electron_density_of_states_mass_mₑ": 0.53, "effective_density_of_conduction_states_at_300_K_per_cm3": 9.7e+18, "conduction_bottom_at": "Γ", "distance_to_the_next_conduction_band_eV": 2.65, "hole_mass_mₑ": 2.5, "hole_masses_by_direction_mₑ": {"in the ab plane": 2.4, "along c": 2.9}, "hole_density_of_states_mass_mₑ": 11, "effective_density_of_valence_states_at_300_K_per_cm3": 9.7e+20, "valence_top_at": "L", "distance_to_the_next_valence_band_eV": 0.0}, "ground_state": {"method": "r²SCAN", "program": "dft", "energy_above_hull_meV_per_atom": 0, "magnetic_order": "none"}, "notes_on_the_results": {"notes": ["The valence band comes within 0.02 eV of its top at Γ too."]}, "run_times": {"this_property": ["r²SCAN single point with band energies, 2 runs (15 atoms, 36 k-points, bands at 38 k-points): 8 to 11 s each on 4 vCPUs (AMD EPYC).", "r²SCAN single point with band energies, 4 runs (15 atoms, 36 k-points): from 13 s to 25 s (both of those: bands at 320 k-points) on 16 vCPUs (AMD EPYC), summing to 82 s.", "BoltzTraP2, band interpolation and Boltzmann transport (15 atoms, 3 bands, 521 irreducible k-points): 17 s on 4 vCPUs (AMD EPYC).", "Together these used 24 vCPU-minutes."]}}